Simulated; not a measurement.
{"formula": "NaCuCl4", "space_group": "P2_1/c", "property": "relaxed structure and formation energy", "method": {"name": "r²SCAN+rVV10", "program": "dft"}, "notes": ["A learned potential took the relaxation's first steps, and DFT finished it. No distortion of lower symmetry was looked for, except any that an order of spins or orbitals brings, so the crystal may be unstable against one.", "The hull is built from a list of measured and predicted phases of these elements, in the same method. Most of those were relaxed by a learned potential and then loosely by DFT, which in a few left the potential's cell as it was.", "In our tests the cohesive energies of 22 transition metals missed by 0.4 eV per atom on average, and a compound carries its elements' errors in proportion.", "A label such as Cl1 counts that element's sites, in the structure's order.", "The formation energy is relative to bcc Na, fcc Cu and Cl₂ molecules.", "Our list of phases has no other structure of this formula, so none was compared."], "caution": "Some of these results are doubtful; see the notes after them.", "structure": {"cell": {"a": 6.762, "b": 6.066, "c": 7.484, "beta": 117.21}, "sites": [["Na", "2a", 0, 0, 0], ["Cu", "2d", 0.5, 0, 0.5], ["Cl", "4e", 0.1685, 0.1384, 0.3899], ["Cl", "4e", 0.365, 0.7653, 0.7807]], "relaxed_in": "r²SCAN+rVV10", "before_relaxation": {"source": "a calculated one from the Alexandria database", "space_group": "P2_1/c", "cell": {"a": 6.954, "b": 6.465, "c": 7.966, "beta": 120.18}, "sites": [["Na", "2a", 0, 0, 0], ["Cu", "2d", 0.5, 0, 0.5], ["Cl", "4e", 0.1688, 0.1383, 0.3838], ["Cl", "4e", 0.3587, 0.7442, 0.7806]]}}, "values": {"formation_energy_eV_per_atom": -1.1, "energy_above_hull_meV_per_atom": 52, "cohesive_energy_eV_per_atom": 2.85, "band_gap_eV": 0.83, "gap_is_direct": false, "least_direct_gap_eV": 0.98, "density_g_per_cm3": 2.78, "volume_Å3_per_atom": 22.75, "magnetic_order": "none", "dimensions_of_bonding": 3, "is_polar": false, "nearest_neighbours_Å": {"Cu–Cl": 2.17, "Na–Cl": 2.73}, "neighbours": {"Na": "6 Cl (2 at 2.73, 2 at 2.77 and 2 at 2.89 Å)", "Cu": "6 Cl (2 at 2.17, 2 at 2.18 and 2 at 3.00 Å) [CuCl₄ square]", "Cl1": "1 Cu at 2.17 Å and 2 Na at 2.73 and 2.77 Å", "Cl2": "2 Cu at 2.18 and 3.00 Å and 1 Na at 2.89 Å"}, "shortest_distances_of_other_pairs_Å": {"Na–Cu": 3.72}, "lowest_mixture_of_other_formulas": [{"formula": "CuCl2", "space_group": "C2/m", "share_of_atoms": 0.5, "formation_energy_eV_per_atom": -0.804, "structure_is_from": "the Materials Project"}, {"formula": "NaCl", "space_group": "Fm-3m", "share_of_atoms": 0.333, "formation_energy_eV_per_atom": -2.147, "structure_is_from": "the Materials Project"}, {"formula": "Cl2", "space_group": "Cmce", "share_of_atoms": 0.167, "formation_energy_eV_per_atom": -0.207, "structure_is_from": "the Materials Project"}], "energy_above_that_mixture_meV_per_atom": 52}, "notes_on_the_results": {"notes": ["Through its 6 Cl, Na shares edges with 2 Cu, and corners with 4 Na (Na–Cl–Na 122°) and 4 Cu. Through its 6 Cl, Cu shares edges with 2 Na, and corners with 4 Na and 4 Cu (Cu–Cl–Cu 136°).", "No lower state came from starting with parallel or opposed spins.", "The band gap is indirect, from Γ to a point near k = (0.35, 0, 0.3). The least direct gap lies at a point near k = (0.27, 0.02, 0.28). Here k is in the reciprocal axes of the conventional cell.", "At its size, the gap in r²SCAN+rVV10 is typically 20 to 40% too narrow, by our tests, and can be under half the real one."], "on_the_method": {"known_error": "On compounds with a large volume per atom in our tests, it missed measured formation enthalpies by 0.06 eV per atom and volumes by 1.7% on average. Its competing phases and elements may have used any of our builds. Put on one zero, their energies agreed within 0.13 meV per atom in nine of ten, but about one magnetic run in fifty ended in another state."}}, "run_times": {"relaxation_and_ground_state": ["The learned potential PET-MAD, first guess at the structure, which DFT may not use (12 atoms): 10 s on 4 vCPUs (Intel Xeon).", "r²SCAN+rVV10 single point, 2 runs (12 atoms): 7 s (72 k-points, light settings) and 17 s (36 k-points, spin-polarised) on 4 vCPUs (Intel Xeon).", "r²SCAN+rVV10 single point, 3 runs (12 atoms): from 12 s (150 k-points) to 14 s (72 k-points, spin-polarised, light settings) on 16 vCPUs (Intel Xeon), summing to 39 s.", "r²SCAN+rVV10 relaxation (12 atoms, 72 k-points, 7 steps): 19 s on 16 vCPUs (Intel Xeon).", "r²SCAN+rVV10 single point with band energies, 3 runs (12 atoms, 90 k-points): from 10 s (bands at 50 k-points) to 22 s (bands at 163 k-points) on 16 vCPUs (Intel Xeon), summing to 47 s.", "Together these used 30 vCPU-minutes."]}}